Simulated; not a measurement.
{"formula": "Y4CBi2", "space_group": "I4/mmm", "property": "optical response and colour of a metal", "method": {"name": "r²SCAN+rVV10", "program": "dft", "known_error": "In our tests on 21 metals, its reflectance near 633 nm missed the measured one by 4 percentage points in the median, but by 19 to 28 in copper, TiN and AuAl₂, and in an earlier test by 38 in VN."}, "notes": ["The spectrum is that of independent particles, without local fields or spin–orbit coupling. The free electrons' damping isn't calculated, but taken as 0.1 eV. The transitions between bands are smeared by 0.1 eV, and their lifetimes, which would smooth peaks and dips, are left out.", "A reflectance is a flat surface's at normal incidence, and the colour is that of its mirror reflection in daylight. They and ε are means over polarisations. The film is free-standing and has that mean ε, and the sunlight is AM1.5G. The sphere is far smaller than the wavelength, and a value for a range is a mean over photon energy. The dip is the lowest clear local minimum from 390 to 750 nm, and its place is only rough.", "These are the figures of the magnetic order that is given, and can change much with that order. The plasma energy and colour can be far off if the moments are false.", "The lowest plasmon is taken as the first energy at which ε₁ rises through zero with an ε₂ under 2, or under 5 if that zero is sharp. The strongest peak of energy loss can lie far higher. Over 8 eV ε₁ often grazes zero, so the plasmon can be many eV wide, and another zero could have counted. Its energy hasn't been tested against measurement."], "caution": "The crystal's structure or ground state is in some doubt; see the notes after the results.", "values": {"unscreened_plasma_energy_of_free_electrons_eV": 3.03, "least_unscreened_plasma_energy_over_polarisations_eV": 2.7, "polarisation_of_plasmon_and_onset": "across c", "lowest_plasmon_eV": 14.72, "interband_onset_eV": null, "reflectance_percent": {"450 nm": 39, "550 nm": 32, "633 nm": 26, "650 nm": 25}, "permittivity_at_633_nm": {"ε1": 5.8, "ε2": 5.5}, "dip_in_reflectance": {"wavelength_nm": 660, "reflectance_percent": 25}, "interband_ε2": {"0.5 eV": 42, "0.75 eV": 25, "1 eV": 17, "1.25 eV": 12, "1.5 eV": 8.1, "2 eV": 5.5, "3 eV": 13, "5 eV": 9.7}, "colour_CIELAB": {"L*": 63, "a*": -2, "b*": -9, "C*": 10}, "sunlight_absorbed_by_an_opaque_piece_percent": 57, "daylight_through_a_10_nm_film_percent": 48, "width_of_hyperbolic_range_eV": 0.0, "absorption_of_a_small_sphere_in_water_um2_per_um3": {"400 to 700 nm": 12, "700 to 1350 nm": 12}, "mean_interband_ε2_from_800_to_2500_nm": 19}, "structure": {"cell": {"a": 4.815, "c": 15.924}, "sites": [["Y", "4c", 0, 0.5, 0], ["Y", "4e", 0, 0, 0.1554], ["C", "2a", 0, 0, 0], ["Bi", "4e", 0, 0, 0.3561]], "relaxed_in": "r²SCAN+rVV10", "starting_structure": "a calculated one from the Open Quantum Materials Database"}, "ground_state": {"method": "r²SCAN+rVV10", "program": "dft", "energy_above_hull_meV_per_atom": 6, "magnetic_order": "ferromagnetic", "kind_of_order_is_decided_in_this_method": false}, "notes_on_the_results": {"notes": ["The free electrons' plasma energy is 3.03 eV (3.2 across c and 2.7 along c). The plasmon is given for light polarised across c, where the crystal conducts best. That polarisation's ε₁ first rises through zero at 1.72 eV, but with an ε₂ of 5.4 that is too damped to count as a plasmon. The lowest zero that is sharp, or has little loss, is the plasmon at 14.72 eV.", "Up to 8 eV, the mean ε₂ of the transitions between bands has a local peak of 13 at 3.0 eV. For light polarised across c, the ε₂ of the transitions between bands is already over 1 at 0.3 eV, the lowest energy that is looked at, so no onset is given. A clear window, in which it stays under 1 just above the plasmon, is looked for only where the plasmon lies under 5 eV.", "At 633 nm, depending on the polarisation, it reflects 23% across c and 32% along c, a contrast of 10 points by the unrounded values.", "Between 0.5 and 5 eV, a small sphere of it in water absorbs with its most prominent peak at 1.65 eV, where its cross-section for each volume is 20 μm² per μm³ and ε is −1.1 + 6.0i for the polarisation that absorbs most. By 5 eV that cross-section has risen further, to 51. The sphere's plasmon needs ε₁ near −3.5 and a small ε₂.", "From 0.89 eV to 1.71 eV, ε₁ is negative for one polarisation and positive for another, and that is the widest of several such stretches. But to count as hyperbolic it has to be larger in size than ε₂ in both, and no such range is 0.05 eV wide. Within that stretch it comes nearest at 1.36 eV, where ε is −6.6 + 11i across c and 6.0 + 10i along c.", "The remaining notes are on the crystal's structure and ground state.", "The magnetic order is undecided, since the lowest states are too close to rank with confidence. DFT often gives a metal weak moments that the real one lacks, so this one's may not be real."]}, "run_times": {"this_property": ["r²SCAN+rVV10 single point with independent-particle optics (7 atoms, 512 k-points, 72 empty bands, spin-polarised): 4.4 min on 16 vCPUs (AMD EPYC)."]}}